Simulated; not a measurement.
{"formula": "Pt2Ge3", "space_group": "P6_3/mmc", "property": "electric field gradients and quadrupole couplings", "method": {"name": "r²SCAN", "program": "dft", "known_error": "These runs use's own PAW data, which differ from the ground state's."}, "notes": ["The gradients are for atoms at rest. Vzz is the tensor's principal value of largest size. A coupling is the size of eQVzz/h, for the isotope's tabulated quadrupole moment Q (Stone, IAEA, INDC(NDS)-0833, 2021). A site's number counts its element's sites in the structure's order.", "Spin–orbit coupling is left out, which can move the gradients at and beside Pt. In our tests it moved some heavy elements' by next to nothing, and Bi's in Bi₂Se₃ by over half.", "We haven't compared a gradient at Pt with measurement, so the known error doesn't cover it."], "caution": "Some of these results are doubtful; see the notes after them.", "structure": {"cell": {"a": 4.058, "c": 12.465}, "sites": [["Pt", "4f", "1/3", "2/3", 0.1402], ["Ge", "2b", 0, 0, 0.25], ["Ge", "4f", "1/3", "2/3", 0.5678]], "relaxed_in": "r²SCAN", "starting_structure": "a calculated one from the Alexandria database"}, "values": {"sites": {"Pt": {"Vzz_1e21_V_per_m2": -6.51, "asymmetry": 0.0, "Vzz_axis": "along c (along its bonds to Ge and Pt)"}, "Ge1": {"Vzz_1e21_V_per_m2": 7.12, "asymmetry": 0.0, "isotope": "73Ge", "quadrupole_coupling_size_MHz": 33.7, "highest_NQR_line_MHz": 5.62}, "Ge2": {"Vzz_1e21_V_per_m2": 2.1, "asymmetry": 0.0, "isotope": "73Ge", "quadrupole_coupling_size_MHz": 9.95, "highest_NQR_line_MHz": 1.66}}}, "ground_state": {"method": "r²SCAN", "program": "dft", "energy_above_hull_meV_per_atom": 53, "magnetic_order": "none"}, "notes_on_the_results": {"notes": ["By Löwdin's projections in the DFT code, Pt's d orbitals hold 8.93 electrons, and dxy + dx²−y² − (dxz + dyz)/2 − dz² is +0.04, with z along the axis of Vzz. These counts move charge from anions to cations, so they compare only between sites with like neighbours, and to about 0.03 electron. A positive imbalance makes Vzz more positive, but uneven p orbitals, which aren't counted, often outweigh it.", "The gradient at Pt is what is left of large parts that cancel.", "At Ge1 and Ge2, a coarser mesh of k-points may change the gradient by up to a quarter, or by 0.04 × 10²¹ V/m² where it is small.", "The remaining notes are on the crystal's structure and ground state.", "The crystal lies 53 meV per atom above another structure of this formula, one from the Materials Project in space group Pnma."]}, "run_times": {"this_property": ["r²SCAN single point with electric field gradients (10 atoms, 2,800 k-points): 95 s on 4 vCPUs (Intel Xeon).", "r²SCAN single point with electric field gradients on a coarser k-mesh as a check (10 atoms, 1,280 k-points): 74 s on 4 vCPUs (Intel Xeon).", "r²SCAN single point (10 atoms, 576 k-points): 22 s on 4 vCPUs (AMD EPYC).", "Together these used 13 vCPU-minutes."]}}